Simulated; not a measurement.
{"formula": "Ca3PN", "space_group": "Pm-3m", "property": "phonon spectrum", "method": {"name": "harmonic phonons by finite displacements in r²SCAN", "program": "Our DFT code for the forces and phonopy 4.13 for the interpolation, with our own scripts for the force constants and sums", "known_error": "In our tests of r²SCAN, 11 of 136 crystals with a measured structure had an imaginary mode, and in 7 crystals whose lowest mode was at 20i to 73i cm⁻¹, VASP's lay within 9 cm⁻¹ of it."}, "notes": ["The force constants are from frozen waves at 6 distinct wavevectors, on a superlattice that is at least 16 Å across.", "The LO–TO splitting is from Born charges and ε∞ found by perturbation theory in our DFT code with r²SCAN.", "The optical frequencies at Γ are without the shift of the longitudinal modes.", "The zone's boundary is listed only where a wave doubles the cell.", "The dispersion's lines are in the reciprocal axes of the conventional cell, and run from Γ up to the wave that doubles the primitive cell. A point with * is interpolated, which is least sure for the lowest branches, and can make a real mode imaginary. At ζ = 0 the longitudinal modes have their shift for that direction.", "A negative frequency is an imaginary one.", "The remaining notes are on the crystal's structure and ground state.", "A real form can lie above another if it is made at high pressure or temperature. DFT can also misrank two forms, as r²SCAN puts rutile above anatase, and hcp Co above bcc.", "The gap in r²SCAN is typically 20 to 30% too narrow, by our tests."], "caution": "Some of these results are doubtful; see the notes after them.", "structure": {"cell": {"a": 4.699}, "sites": [["Ca", "3c", 0, 0.5, 0.5], ["P", "1a", 0, 0, 0], ["N", "1b", 0.5, 0.5, 0.5]], "relaxed_in": "r²SCAN", "starting_structure": "a calculated one from the Materials Project"}, "values": {"has_imaginary_modes": true, "most_imaginary_frequency_cm-1": -77, "most_imaginary_at": "M", "highest_frequency_cm-1": 528, "optical_frequencies_at_gamma_cm-1": [109, 109, 109, 109, 109, 109, 273, 273, 273, 388, 388, 388], "highest_longitudinal_frequency_at_gamma_cm-1": 498, "frequencies_at_zone_boundary_cm-1": {"M": [-77, 112, 112, 132, 132, 133, 180, 180, 227, 239, 251, 372, 401, 480, 480], "R": [-74, -74, -74, 141, 141, 141, 224, 224, 224, 239, 239, 396, 492, 492, 492], "X": [78, 78, 119, 119, 119, 142, 142, 189, 193, 257, 257, 321, 398, 398, 528]}, "dispersion_cm-1": {"(ζ, 0, 0)": {"ζ = 0": [0, 0, 0, 109, 109, 109, 109, 109, 199, 273, 273, 278, 388, 388, 498], "ζ = 1/8*": [38, 38, 67, 109, 109, 111, 113, 113, 205, 271, 271, 283, 389, 389, 502], "ζ = 1/4*": [64, 64, 114, 116, 116, 120, 120, 123, 211, 266, 266, 298, 392, 392, 512], "ζ = 3/8*": [75, 75, 118, 120, 120, 134, 134, 164, 207, 259, 259, 314, 396, 396, 523], "ζ = 1/2": [78, 78, 119, 119, 119, 142, 142, 189, 193, 257, 257, 321, 398, 398, 528]}, "(ζ, ζ, 0)": {"ζ = 0": [0, 0, 0, 109, 109, 109, 109, 109, 199, 273, 273, 278, 388, 388, 498], "ζ = 1/8*": [53, 57, 83, 104, 113, 113, 115, 125, 201, 269, 273, 288, 391, 401, 499], "ζ = 1/4": [56, 91, 107, 109, 121, 123, 139, 173, 208, 257, 264, 316, 396, 434, 498], "ζ = 3/8*": [-52, 111, 113, 117, 129, 132, 167, 182, 237, 239, 248, 352, 400, 467, 489], "ζ = 1/2": [-77, 112, 112, 132, 132, 133, 180, 180, 227, 239, 251, 372, 401, 480, 480]}, "(ζ, ζ, ζ)": {"ζ = 0": [0, 0, 0, 109, 109, 109, 109, 109, 199, 273, 273, 278, 388, 388, 498], "ζ = 1/8*": [59, 59, 97, 103, 118, 118, 126, 126, 197, 271, 271, 293, 402, 402, 496], "ζ = 1/4*": [51, 51, 60, 132, 132, 148, 175, 175, 212, 258, 258, 327, 439, 439, 490], "ζ = 3/8*": [-50, -49, -49, 138, 138, 144, 213, 213, 225, 244, 244, 371, 476, 476, 490], "ζ = 1/2": [-74, -74, -74, 141, 141, 141, 224, 224, 224, 239, 239, 396, 492, 492, 492]}}, "density_of_states": {"bin_width_cm-1": 40, "percent_of_modes": [1, 8, 12, 19, 9, 8, 13, 2, 4, 3, 6, 5, 7, 0], "percent_imaginary": 3.7}, "mean_frequency_cm-1": null, "zero_point_energy_meV_per_atom": null, "vibrational_entropy_J_per_K_mol_atoms": null, "isochoric_heat_capacity_J_per_K_mol_atoms": null}, "ground_state": {"method": "r²SCAN", "program": "our DFT code", "energy_above_hull_meV_per_atom": 28, "magnetic_order": "none"}, "notes_on_the_results": {"notes": ["There are imaginary modes at 3 of the 6 wavevectors that were calculated. The lowest calculated mode is 77i cm⁻¹ at M. It has 100% of its kinetic energy on Ca. Ca moves furthest. So the crystal would distort at 0 K, unless zero-point motion prevents it. Heat can make such a structure stable, which harmonic phonons can't show.", "The sums over the modes don't count as values, since they need every mode to be real. With every imaginary mode, which is 3.7% of all, taken as a real one of the same size, the sums over the zone give a mean frequency of 224 cm⁻¹, a zero-point energy of 41.7 meV per atom, and at 298 K an entropy of 30.0 and a heat capacity of 22.1 J/(K·mol of atoms).", "The remaining notes are on the crystal's structure and ground state.", "The crystal lies 28 meV per atom above another structure of this formula, one built by analogy with a form of Ca₃AsN, in space group Pnma."]}, "run_times": {"this_property": ["Our DFT code, r²SCAN single point, 10 runs: from 9 s (5 atoms, 256 k-points) to 41 s (10 atoms, 128 k-points) on 4 vCPUs (AMD EPYC), summing to 4.4 min.", "Our DFT code, r²SCAN single point, 6 runs (20 atoms, 64 k-points): 15 to 19 s each on 16 vCPUs (AMD EPYC), summing to 1.7 min.", "Our DFT code, r²SCAN DFPT permittivity and Born charges with their ground state (5 atoms, 256 k-points, further k-points of its own for the field's response): 21 s on 4 vCPUs (AMD EPYC).", "phonopy, phonon spectrum and thermal properties from given force constants (5 atoms): 2 s on 4 vCPUs (AMD EPYC).", "phonopy, phonon density of states from given force constants (5 atoms): 2 s on 4 vCPUs (AMD EPYC).", "phonopy, phonon dispersion from given force constants (5 atoms): 2 s on 4 vCPUs (AMD EPYC).", "Together these used 47 vCPU-minutes."]}}